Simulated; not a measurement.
{"formula": "(NH4)3Zr2(SO4)F9·2H2O", "space_group": "C2/m", "property": "Bader charges", "method": {"name": "r²SCAN+rVV10, with Bader's analysis of the density", "program": "our DFT code", "known_error": "In our tests on over 100 crystals, our DFT code's and VASP's mean charges of an element differed by 0.01 e in the median, and by about 0.3 e at most, in perchlorates, where our DFT code's match a calculation with all the electrons."}, "notes": ["Sites are numbered by element in the order of the structure's list, and are given only where an element's atoms differ by 0.05 e or more.", "A Bader charge is not an oxidation state: in a salt it's usually smaller, and in an alloy it also counts how the atoms share the space.", "Our own script averages the atoms' charges, and gives any maximum of the density on a bond between two like atoms of a non-metal or metalloid to those atoms.", "The remaining notes are on the crystal's structure and ground state.", "The gap in r²SCAN+rVV10 is typically 20 to 30% too narrow, by our tests."], "structure": {"cell": {"a": 12.12, "b": 10.048, "c": 11.831, "beta": 116.72}, "sites": [["N", "4g", 0, 0.1822, 0], ["N", "4i", 0.3122, 0, 0.7107], ["N", "4i", 0.3287, 0, 0.3455], ["H", "4i", 0.3678, 0, 0.6663], ["H", "4i", 0.3716, 0, 0.4423], ["H", "4i", 0.363, 0, 0.8065], ["H", "4i", 0.3952, 0, 0.3152], ["H", "8j", 0.0392, 0.2394, 0.0793], ["H", "8j", 0.0688, 0.1239, 0.9967], ["H", "8j", 0.0965, 0.3347, 0.8235], ["H", "8j", 0.1712, 0.1949, 0.8474], ["H", "8j", 0.2265, 0.4171, 0.6862], ["H", "8j", 0.2438, 0.4178, 0.3164], ["Zr", "8j", 0.0648, 0.1796, 0.387], ["S", "4i", 0.2964, 0, 0.0006], ["O", "4i", 0.1826, 0, 0.0173], ["O", "4i", 0.4061, 0, 0.1287], ["O", "8j", 0.0919, 0.2418, 0.7958], ["O", "8j", 0.1977, 0.3791, 0.0681], ["F", "4f", 0.25, 0.25, 0.5], ["F", "4i", 0.0305, 0, 0.706], ["F", "4i", 0.1734, 0, 0.4578], ["F", "8j", 0.048, 0.3733, 0.4023], ["F", "8j", 0.1004, 0.1666, 0.5829], ["F", "8j", 0.1398, 0.1868, 0.2667]], "relaxed_in": "r²SCAN+rVV10", "starting_structure": "a measured one from the Crystallography Open Database"}, "values": {"mean_charges_e": {"N": -1.15, "H": 0.54, "Zr": 2.88, "S": 4.06, "O": -1.38, "F": -0.76}, "charges_of_unlike_sites_e": {"H1": 0.52, "H2": 0.51, "H3": 0.49, "H4": 0.51, "H5": 0.49, "H6": 0.52, "H7": 0.64, "H8": 0.67, "H9": 0.51, "H10": 0.51, "O1": -1.43, "O2": -1.42, "O3": -1.28, "O4": -1.42}, "mean_basin_volumes_Å3": {"N": 14.2, "H": 2.3, "Zr": 9.3, "S": 3.5, "O": 16.4, "F": 13.4}}, "ground_state": {"method": "r²SCAN+rVV10", "program": "our DFT code", "energy_above_hull_meV_per_atom": 0, "magnetic_order": "none"}, "run_times": {"this_property": ["Our DFT code, r²SCAN+rVV10 single point with Bader charges (74 atoms, 60 k-points): 49 s on 16 vCPUs (AMD EPYC)."]}}